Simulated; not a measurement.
{"formula": "La4Ti3O12", "space_group": "R-3", "property": "pair of antisites", "of": {"defect": "La and Ti on each other's sites", "charge": 0}, "method": {"name": "r²SCAN supercell, relaxed in a fixed cell", "program": "dft", "known_error": "It wasn't checked against measurement; in seven tests a larger cell changed it by up to 0.34 eV, and may change it by more where the two atoms aren't neighbours or leave their sites."}, "notes": ["Two nearby atoms of unlike elements, from among La and Ti, were exchanged in a supercell of 76 atoms that repeats every 10.8 Å, and all atoms were relaxed in the fixed cell.", "Only the neutral defect was calculated, though in a crystal with a gap a charged one may cost less.", "An element's sites are numbered in the order in which the structure lists them.", "The remaining notes are on the crystal's structure and ground state.", "In a wide-gap oxide of Ti, V, Nb, Ta, Mo or W, the gap in r²SCAN is typically 0 to 15% below the measured edge of absorption, by our tests."], "structure": {"cell": {"a": 5.562, "c": 26.213}, "sites": [["La", "6c", 0, 0, 0.134], ["La", "6c", 0, 0, 0.2877], ["Ti", "3a", 0, 0, 0], ["Ti", "6c", 0, 0, 0.4245], ["O", "18f", -0.001, 0.4408, 0.2921], ["O", "18f", 0.0057, 0.5698, 0.8778]], "relaxed_in": "r²SCAN", "starting_structure": "a measured one from the Crystallography Open Database"}, "values": {"energy_to_exchange_two_nearby_atoms_eV": 2.92}, "ground_state": {"method": "r²SCAN", "program": "dft", "energy_above_hull_meV_per_atom": 9, "magnetic_order": "none"}, "notes_on_the_results": {"notes": ["The cheapest pair is La1–Ti2 (3.40 Å), whose exchange takes 2.92 eV.", "The mean distance to the atoms that were nearest to each site goes from 2.51 to 2.02 Å with Ti on La1's site (6 O, which end at 1.78 to 2.20 Å) and from 1.86 to 2.27 Å with La on Ti2's site (3 O). The distances that shorten by 0.4 Å or more, to under 3.6 Å, are 1 O–Ti from 2.43 to 1.78 Å, 2 O–Ti from 2.43 to 1.99 Å, 2 O–Ti from 2.59 to 2.08 Å, 1 La–Ti from 3.96 to 3.35 Å, 1 La–Ti from 4.03 to 3.53 Å, 1 La–O from 3.56 to 2.71 Å and 9 more, which may include new bonds. Besides, 1 Ti, 1 La and 2 O move by 0.6 to 1.0 Å.", "The crystal's gap in r²SCAN is 3.44 eV, and the swap leaves no level deep in it, and no free electrons or holes. Its filled levels lie up to about 0.2 eV above the valence band.", "A learned potential (PET-OMat) gave DFT its first guesses, and found no other low minimum by pushing the atoms around this pair, leaving aside any in which it goes back. Also relaxed: La1–Ti1 (3.51 Å), 0.79 eV higher. Further pairs were relaxed only with that potential, which puts La2–Ti2 (3.43 Å), La2–Ti2 (3.59 Å) and La2–Ti1 (3.43 Å) higher, though it can misrank them."]}, "run_times": {"this_property": ["The learned potential PET-OMat, relaxations of a supercell with an antisite pair (76 atoms, 5 defect positions): 33 s on 16 vCPUs (Intel Xeon).", "r²SCAN relaxation in a fixed cell, 3 runs (76 atoms, 9 k-points): from 19 s (6 steps) to 50 s (7 steps) on 16 vCPUs (AMD EPYC), summing to 1.8 min.", "r²SCAN single point, 5 runs (76 atoms): from 22 s (9 k-points, spin-polarised) to 80 s (16 k-points) on 16 vCPUs (AMD EPYC), summing to 4.5 min.", "r²SCAN single point, 2 runs (19 atoms): 8 s (36 k-points) and 10 s (64 k-points) on 4 vCPUs (AMD EPYC).", "Together these used 1.8 vCPU-hours.", "Its runs, timed or not, include those on the perfect crystal."]}}